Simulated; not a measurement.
{"material": "amorphous Hf₀.₇Ga₀.₃O₁.₅₉N₀.₁₈ on GaN", "family": "amorphous insulators on GaN and silicon carbide", "design": {"channel": "GaN", "host": "Hf", "guest": "Ga", "share": 0.3, "nitrogen": 0.1}, "what": "one cell of amorphous Hf₀.₇Ga₀.₃O₁.₅₉N₀.₁₈", "formula": "Ga11Hf26N7O58", "method": "Quenched from the melt with the learned potential PET-MAD, which also gave the vibrations, and relaxed with its cell in r²SCAN (our DFT code). The gap with vibrations is from one snapshot, so its difference from the gap at rest is noisy. A gap is at Γ. It passes over one filled level for every 20 anions, and up to as many empty ones that are spread over fewer than ten atoms. The optical permittivity is from r²SCAN in VASP.", "check_against_measurements": {"summary": "Barriers for holes were compared with 18 photoemission values from three groups, mostly of simple oxides on GaN. A change of insulator within one group's values was 0.63 eV off, against 1.03 eV for predicting no change, but among the metal oxides alone it was hardly better than predicting no change. Barriers for electrons failed the same check (1.6 eV off, no better than no change), and oxynitrides, the interface's own dipole and the other properties are unchecked.", "properties": {"barrier for holes": {"bar": "missed, with an error in a change of 0.63 eV, where 0.5 was allowed and predicting no change gives 1.03", "least_change_taken_as_resolved": "0.65 eV"}}, "failed": {"barrier for electrons": "an error in a change of 1.63 eV, against a bar of 0.50 and 1.60 for predicting no change"}}, "known_limit": "Against 12 measured cases on GaN and SiC, ten of this method's conduction edges were within about 0.8 eV, as often high as low. MgO's was about 3 eV too low, and that of an oxide of Al and Ti 1.5 eV too high. So a change in the barrier for electrons between insulators was no better than predicting none.", "caveats": ["By our own rule, a cell is partly crystallised if its cations' strongest Bragg peak is over half a perfect crystal's. Glassy ones have 0.15 to 0.4 of it, and some lie between.", "The hybrid's gaps of these glasses can miss those of real films by about 2 eV either way. Silica's is 9.9 eV against a measured 8.9 (Afanas'ev and Stesmans, 2000), and MgO's barriers on GaN are 2.3 eV for holes and 0.1 for electrons, against a measured 1.2 and 2.8 (Supardan and colleagues, 2019)."], "quench_ps": 14.1, "partly_crystallised": false, "density_g_cm3": 8.35, "optical_permittivity_zz": 4.332, "gap_ev": {"r2scan": 3.772, "hse06": 4.685, "dielectric_dependent_pbe0": 5.258, "dielectric_dependent_pbe0_with_vibrations": 5.152}, "cations": {"Ga": {"anions_around": 4.455, "median_bond_angstrom": 1.905}, "Hf": {"anions_around": 6.577, "median_bond_angstrom": 2.118}}, "largest_force_left_ev_angstrom": 0.044, "structure_from_learned_potential": {"lattice_angstrom": [[10.836, 0.0, 0.0], [0.0, 10.836, 0.0], [0.0, 0.0, 10.836]], "sites_fractional": [["O", 0.82, 0.2066, 0.0492], ["Ga", 0.573, 0.7695, 0.6872], ["Hf", 0.027, 0.5369, 0.2951], ["O", 0.1696, 0.9899, 0.6727], ["Ga", 0.7189, 0.0765, 0.418], ["O", 0.1678, 0.4011, 0.3511], ["O", 0.519, 0.8224, 0.0489], ["Ga", 0.292, 0.4449, 0.4887], ["O", 0.083, 0.7183, 0.9315], ["O", 0.7069, 0.0659, 0.8483], ["Hf", 0.2544, 0.7195, 0.2639], ["O", 0.3876, 0.5706, 0.566], ["O", 0.0234, 0.9548, 0.9431], ["O", 0.9353, 0.0194, 0.7381], ["Hf", 0.003, 0.6261, 0.5807], ["Hf", 0.351, 0.0042, 0.7356], ["O", 0.4619, 0.9903, 0.8939], ["N", 0.6561, 0.8293, 0.5555], ["Hf", 0.9825, 0.8398, 0.3582], ["O", 0.5447, 0.0993, 0.3996], ["O", 0.8244, 0.2516, 0.7824], ["Hf", 0.7726, 0.632, 0.8313], ["O", 0.9841, 0.9396, 0.5179], ["O", 0.9117, 0.7696, 0.7245], ["N", 0.7829, 0.9152, 0.3463], ["O", 0.4077, 0.5836, 0.2382], ["O", 0.6393, 0.5858, 0.9745], ["O", 0.3853, 0.5291, 0.9747], ["O", 0.0094, 0.1857, 0.4726], ["O", 0.7891, 0.1686, 0.2788], ["Hf", 0.1999, 0.5806, 0.9834], ["Hf", 0.2201, 0.327, 0.7266], ["Hf", 0.6335, 0.9356, 0.9559], ["N", 0.1071, 0.6805, 0.3909], ["O", 0.2875, 0.1311, 0.3105], ["O", 0.6433, 0.6329, 0.2124], ["O", 0.9642, 0.9718, 0.2002], ["Hf", 0.6832, 0.7525, 0.3892], ["O", 0.2784, 0.319, 0.0422], ["Hf", 0.8877, 0.0904, 0.9106], ["O", 0.1545, 0.4786, 0.5924], ["O", 0.0225, 0.295, 0.6738], ["O", 0.0814, 0.2022, 0.185], ["O", 0.1503, 0.9479, 0.3742], ["O", 0.4736, 0.3083, 0.1802], ["Hf", 0.498, 0.6446, 0.0755], ["Ga", 0.7823, 0.0077, 0.1959], ["O", 0.8392, 0.7033, 0.9914], ["Hf", 0.9682, 0.8156, 0.0576], ["Hf", 0.0768, 0.8645, 0.7808], ["Ga", 0.4208, 0.3682, 0.929], ["O", 0.9073, 0.675, 0.2175], ["Hf", 0.8251, 0.9035, 0.6067], ["Hf", 0.7858, 0.5531, 0.1099], ["N", 0.5681, 0.2824, 0.9224], ["Hf", 0.4427, 0.2099, 0.519], ["O", 0.1588, 0.5636, 0.1589], ["O", 0.4897, 0.1255, 0.6871], ["Hf", 0.5452, 0.4686, 0.2954], ["Hf", 0.9501, 0.3855, 0.832], ["O", 0.1147, 0.8186, 0.1783], ["N", 0.4157, 0.3646, 0.3967], ["O", 0.5454, 0.8392, 0.3126], ["O", 0.2441, 0.0572, 0.0511], ["Hf", 0.1578, 0.0716, 0.51], ["Ga", 0.9069, 0.1668, 0.629], ["O", 0.2616, 0.1686, 0.8188], ["O", 0.3764, 0.3978, 0.7664], ["Ga", 0.9162, 0.2536, 0.1861], ["O", 0.6217, 0.0539, 0.116], ["Hf", 0.3459, 0.9025, 0.015], ["Ga", 0.1852, 0.1944, 0.9717], ["O", 0.3249, 0.9063, 0.2108], ["Ga", 0.3076, 0.7242, 0.5828], ["Hf", 0.636, 0.2173, 0.7563], ["Hf", 0.4199, 0.9507, 0.3656], ["O", 0.1507, 0.7277, 0.6552], ["O", 0.8756, 0.7272, 0.4802], ["O", 0.3099, 0.7225, 0.0595], ["O", 0.8366, 0.476, 0.9398], ["Ga", 0.5502, 0.5031, 0.5917], ["O", 0.0265, 0.2238, 0.921], ["N", 0.7572, 0.096, 0.5833], ["Hf", 0.1483, 0.0248, 0.2068], ["O", 0.6203, 0.6005, 0.7115], ["N", 0.253, 0.2498, 0.5573], ["O", 0.9018, 0.5319, 0.7167], ["O", 0.3356, 0.7862, 0.4259], ["Ga", 0.0637, 0.3465, 0.5026], ["O", 0.8112, 0.9417, 0.0317], ["O", 0.2514, 0.8855, 0.859], ["O", 0.6218, 0.5544, 0.4424], ["O", 0.6826, 0.404, 0.1799], ["Hf", 0.2954, 0.299, 0.2401], ["O", 0.4104, 0.8191, 0.6861], ["O", 0.1274, 0.4498, 0.8632], ["Hf", 0.6295, 0.241, 0.0935], ["O", 0.5739, 0.3337, 0.6087], ["O", 0.9208, 0.4248, 0.1832], ["O", 0.351, 0.0255, 0.5308], ["O", 0.955, 0.4759, 0.4593], ["O", 0.6722, 0.8048, 0.8256]]}, "structure_after_r2scan": {"lattice_angstrom": [[10.868, 0.206, -0.124], [0.206, 10.684, -0.048], [-0.124, -0.048, 11.024]], "sites_fractional": [["O", 0.8206, 0.2015, 0.0533], ["Ga", 0.5779, 0.7713, 0.6825], ["Hf", 0.0317, 0.5388, 0.2987], ["O", 0.1715, 0.9901, 0.6729], ["Ga", 0.7166, 0.0808, 0.4162], ["O", 0.1696, 0.4008, 0.354], ["O", 0.5207, 0.8206, 0.0457], ["Ga", 0.2882, 0.4416, 0.4872], ["O", 0.0854, 0.7146, 0.9331], ["O", 0.7079, 0.0575, 0.8427], ["Hf", 0.2574, 0.7198, 0.2626], ["O", 0.3831, 0.5675, 0.5636], ["O", 0.0198, 0.9512, 0.9426], ["O", 0.9395, 0.0227, 0.7362], ["Hf", 0.0018, 0.6285, 0.5911], ["Hf", 0.3519, 0.0043, 0.7361], ["O", 0.4581, 0.9941, 0.8967], ["N", 0.6654, 0.8253, 0.5573], ["Hf", 0.9869, 0.8423, 0.3548], ["O", 0.5411, 0.0981, 0.403], ["O", 0.8216, 0.2515, 0.7842], ["Hf", 0.7587, 0.6204, 0.8404], ["O", 0.9907, 0.9434, 0.5129], ["O", 0.9248, 0.7763, 0.7137], ["N", 0.7822, 0.9179, 0.347], ["O", 0.4116, 0.5855, 0.2389], ["O", 0.6376, 0.5814, 0.9781], ["O", 0.389, 0.5251, 0.9794], ["O", 0.0042, 0.1895, 0.4756], ["O", 0.7806, 0.1725, 0.2774], ["Hf", 0.203, 0.5745, 0.9891], ["Hf", 0.2192, 0.3351, 0.7257], ["Hf", 0.6314, 0.9363, 0.9552], ["N", 0.1145, 0.684, 0.385], ["O", 0.2977, 0.13, 0.2964], ["O", 0.6465, 0.6347, 0.215], ["O", 0.9605, 0.9741, 0.1998], ["Hf", 0.686, 0.7534, 0.3879], ["O", 0.2788, 0.3178, 0.0421], ["Hf", 0.8851, 0.0889, 0.9104], ["O", 0.1513, 0.4831, 0.5961], ["O", 0.0207, 0.2969, 0.6762], ["O", 0.0761, 0.2038, 0.1945], ["O", 0.1528, 0.9555, 0.3694], ["O", 0.4761, 0.3086, 0.1813], ["Hf", 0.4988, 0.6433, 0.0792], ["Ga", 0.7815, 0.007, 0.1952], ["O", 0.8408, 0.6963, 0.9901], ["Hf", 0.968, 0.8111, 0.0552], ["Hf", 0.0806, 0.8678, 0.7808], ["Ga", 0.4218, 0.3635, 0.9281], ["O", 0.9098, 0.6805, 0.2158], ["Hf", 0.8321, 0.9059, 0.5988], ["Hf", 0.7886, 0.554, 0.1137], ["N", 0.5713, 0.2766, 0.9225], ["Hf", 0.4412, 0.2085, 0.5208], ["O", 0.1617, 0.5573, 0.1601], ["O", 0.4895, 0.121, 0.6877], ["Hf", 0.5466, 0.4647, 0.298], ["Hf", 0.9499, 0.3837, 0.8345], ["O", 0.1146, 0.8195, 0.1762], ["N", 0.4169, 0.3632, 0.3949], ["O", 0.5454, 0.8434, 0.3172], ["O", 0.2362, 0.0561, 0.0472], ["Hf", 0.1515, 0.0688, 0.5122], ["Ga", 0.9046, 0.1715, 0.6306], ["O", 0.2596, 0.1717, 0.8161], ["O", 0.3753, 0.3981, 0.7692], ["Ga", 0.9107, 0.2533, 0.1921], ["O", 0.6213, 0.0531, 0.114], ["Hf", 0.3456, 0.9017, 0.0135], ["Ga", 0.1862, 0.1974, 0.9656], ["O", 0.3239, 0.9035, 0.2074], ["Ga", 0.3068, 0.727, 0.5777], ["Hf", 0.6344, 0.214, 0.7552], ["Hf", 0.4122, 0.9551, 0.3641], ["O", 0.1542, 0.7302, 0.6524], ["O", 0.884, 0.7324, 0.4771], ["O", 0.3102, 0.721, 0.0595], ["O", 0.8352, 0.4661, 0.9463], ["Ga", 0.5477, 0.5027, 0.5876], ["O", 0.0231, 0.221, 0.9252], ["N", 0.7574, 0.1015, 0.58], ["Hf", 0.146, 0.0259, 0.2025], ["O", 0.6156, 0.5966, 0.7101], ["N", 0.2494, 0.2562, 0.5545], ["O", 0.8977, 0.536, 0.7251], ["O", 0.3375, 0.7884, 0.4245], ["Ga", 0.0637, 0.3475, 0.5066], ["O", 0.8098, 0.9382, 0.0306], ["O", 0.2557, 0.8829, 0.8571], ["O", 0.6196, 0.5523, 0.444], ["O", 0.6819, 0.4056, 0.1782], ["Hf", 0.2988, 0.3009, 0.2384], ["O", 0.4129, 0.821, 0.6799], ["O", 0.1269, 0.4453, 0.8663], ["Hf", 0.6305, 0.2416, 0.0951], ["O", 0.5697, 0.3314, 0.6105], ["O", 0.9187, 0.4264, 0.1906], ["O", 0.3467, 0.0296, 0.5285], ["O", 0.9575, 0.4832, 0.4596], ["O", 0.6678, 0.7988, 0.8288]]}, "run_times": ["r²SCAN and HSE06 on the channel's crystal in our DFT code (4 atoms): 11 s on 16 vCPUs (Intel Xeon).", "melt, quench and vibrations of the glass with PET-MAD, 6 runs (102 atoms): 1,981 to 2,552 s each on 4 vCPUs (AMD EPYC).", "r²SCAN relaxation of the glass in our DFT code, 6 runs (102 atoms): 230 to 634 s each on 16 vCPUs (AMD EPYC, Intel Xeon).", "levels of the glass in our DFT code, once with HSE06 and twice with dielectric-dependent PBE0, 6 runs (102 atoms): 392 to 996 s each on 16 vCPUs (AMD EPYC, Intel Xeon).", "melt and quench of the insulator on the channel with PET-MAD, 10 runs (287 atoms): 788 to 1,872 s each on 16 vCPUs (AMD EPYC, Intel Xeon).", "r²SCAN relaxation of the stack in our DFT code, 10 runs (377 atoms): 470 to 1,149 s each on 16 vCPUs (AMD EPYC, Intel Xeon)."]}